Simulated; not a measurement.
{"material": "amorphous Zr₈₂Y₁₈ oxide", "family": "amorphous high-κ oxides", "design": {"base": "Zr", "second": "Y", "second_percent": 18, "third": null, "third_percent": 0, "fourth": null, "fourth_percent": 0, "nitrogen": 0}, "nominal_atomic_percent": {"O": 65.64, "Y": 6.19, "Zr": 28.18}, "method": "One cell of this glass, which learned potentials quenched from the melt and DFT then relaxed. One cell's values scatter about the glass's. Springs kept the hot anions from pairing. So fast a quench leaves more disorder than a real glass has, and the composition may really crystallise or unmix. VASP then calculated the cells in r²SCAN+rVV10 at one k-point, without spin. A cell counts as relaxed if no force is over 0.15 eV/Å. A learned potential proposes how the ions follow a strain or a field, and directions in which it slides are pinned. That can leave one cell's modulus a fifth too high. The moduli are Voigt's averages, an upper bound. Neighbours are counted within 1.32 times the cation's usual distance to its three nearest anions, and their means are over the cations. The mean bond length averages each kind of bond's median. The formation energy is from the elements' crystals and molecules, whose runs had their own cutoff and k-meshes, with no correction. The electrons' responses are plain r²SCAN's. The spectrum is of independent electrons on a finer mesh, with the empty bands raised by HSE06's shift. Tauc's line is fitted where α is 30,000 to 200,000 per cm, and no gap is given where it ends well below the cells' lowest transitions. The index is at 633 nm, from ε∞ in a finite field, with that spectrum's dispersion.", "check_against_measurements": {"summary": "Against measurements on dense films and bulk glasses of oxides and oxynitrides, this method's mean error, and its root-mean-square error in a change, were: density 1% low and 5% (45 cases); Young's modulus 18% low and 21% (29 cases); index 1% high and 3% (34 cases); dielectric constant κ 3% low and 37% (76 cases); Tauc gap 13% low and 23% (31 cases, and 1 with no value). Over amorphous materials of all sorts, they were 1% high and 2% for 50 bond lengths, and 1% high and 13% for 53 coordination numbers. No formation energy or thermal conductivity was compared.", "properties": {"density": {"bar": "met", "least_change_taken_as_resolved": "12%"}, "Young's modulus": {"bar": "missed, with an error in a change of 21% (23% among films), against a bar of 11% and 64% for predicting no change", "least_change_taken_as_resolved": "26%"}, "refractive index": {"bar": "missed, with an error in a change of 4.1% among films, against a bar of 3.5% and 19% for predicting no change", "least_change_taken_as_resolved": "7%"}, "dielectric constant κ": {"bar": "missed, with an error in a change of 37% (45% among films), against a bar of 15% and 90% for predicting no change", "least_change_taken_as_resolved": "57%"}, "Tauc gap": {"bar": "missed, with an error in a change of 23%, against a bar of 9% and 39% for predicting no change", "least_change_taken_as_resolved": "26%"}, "mean bond length": {"bar": "missed, with an error in a change of 2.7% among films, against a bar of 2% and 22% for predicting no change", "least_change_taken_as_resolved": "4%"}, "mean coordination number": {"bar": "missed, with an error in a change of 13% (15% among films), against a bar of 10% and 69% for predicting no change", "least_change_taken_as_resolved": "17%"}}}, "known_limit": "In the comparison with measurements, five of nine films with much La or Zr had a calculated κ of 1.6 to 1.8 times the measured one, though two of LaLuO₃ had a third too little. So a rise in κ that comes from adding either may not be real.", "atoms_in_the_cell": {"O": 65, "Y": 6, "Zr": 28}, "density_g_per_cm3": 5.391, "youngs_modulus_gpa": 125.556, "mean_coordination": 6.441, "mean_bond_length_angstrom": 2.161, "formation_energy_ev_per_atom": -3.701, "static_dielectric_constant": 23.048, "refractive_index": 2.141, "tauc_gap_ev": 5.151, "bulk_modulus_gpa": 117.309, "shear_modulus_gpa": 47.501, "electronic_dielectric_constant": 4.43, "hse06_gap_between_levels_at_gamma_ev": 5.081, "failures": [], "structure_from_the_learned_potential": {"cubic_cell_side_angstrom": 10.846, "positions_angstrom": {"O": [[4.468, 9.766, 9.823], [3.803, 3.822, 4.661], [4.083, 8.696, 7.276], [9.384, 1.034, 9.545], [8.918, 5.075, 9.487], [10.609, 9.915, 10.841], [9.144, 9.444, 8.294], [4.381, 1.493, 9.431], [7.162, 5.282, 5.264], [1.712, 3.548, 0.109], [8.869, 9.423, 2.121], [6.804, 7.895, 6.344], [3.042, 2.707, 2.395], [3.502, 6.821, 9.484], [1.428, 8.16, 6.057], [1.562, 2.331, 4.817], [0.884, 4.026, 6.457], [9.534, 3.337, 0.34], [7.372, 9.703, 10.764], [0.98, 8.642, 3.567], [1.393, 0.902, 8.956], [5.595, 3.076, 6.205], [7.956, 0.741, 5.654], [9.068, 7.436, 0.34], [4.922, 0.76, 1.033], [8.94, 6.851, 7.397], [0.675, 6.249, 0.571], [7.288, 3.368, 3.224], [4.686, 0.307, 6.243], [5.415, 8.55, 1.578], [9.143, 4.991, 2.363], [6.856, 1.656, 8.479], [6.63, 10.045, 8.04], [10.439, 0.412, 6.989], [5.114, 5.71, 3.568], [8.086, 1.058, 2.578], [3.156, 2.358, 7.21], [5.163, 1.341, 3.678], [3.32, 6.326, 5.958], [6.457, 3.883, 9.646], [9.44, 9.041, 5.203], [1.958, 5.658, 3.516], [1.249, 5.968, 8.533], [9.631, 3.165, 4.508], [5.14, 3.621, 1.323], [6.066, 7.24, 10.128], [7.312, 1.569, 0.237], [3.703, 5.875, 0.958], [1.987, 1.085, 0.749], [10.401, 1.304, 1.453], [3.84, 4.03, 9.816], [4.05, 8.626, 4.433], [0.489, 3.347, 2.656], [6.889, 5.862, 1.158], [1.726, 8.994, 8.618], [2.665, 0.247, 3.743], [1.979, 0.219, 6.289], [10.14, 5.802, 5.264], [10.566, 0.339, 3.874], [2.597, 8.773, 1.267], [8.704, 3.18, 7.449], [7.816, 7.29, 3.333], [0.138, 3.123, 8.739], [5.034, 5.092, 7.726], [6.466, 9.806, 4.052]], "Y": [[0.415, 8.393, 1.434], [7.474, 8.01, 8.541], [4.418, 10.123, 2.811], [10.215, 5.076, 7.625], [7.712, 2.991, 5.541], [3.32, 10.703, 8.052]], "Zr": [[5.027, 3.092, 8.173], [2.163, 5.398, 10.232], [5.028, 5.09, 5.732], [2.414, 7.471, 4.438], [8.385, 10.345, 4.002], [7.378, 8.015, 1.32], [0.425, 2.069, 10.462], [3.528, 2.346, 0.358], [8.334, 0.375, 7.59], [5.43, 9.31, 5.885], [8.594, 7.128, 5.479], [3.593, 4.621, 2.752], [8.302, 3.045, 9.447], [3.623, 1.729, 5.133], [9.35, 2.904, 2.501], [5.42, 5.344, 10.551], [0.517, 4.292, 4.528], [7.112, 5.422, 3.122], [0.11, 10.09, 8.865], [6.023, 0.256, 9.914], [9.614, 5.525, 0.457], [4.068, 8.2, 0.097], [0.592, 10.01, 5.216], [2.611, 7.347, 7.629], [1.328, 1.44, 2.784], [6.181, 1.994, 2.126], [8.853, 0.106, 0.712], [1.072, 2.094, 7.09]]}}, "structure_relaxed_by_dft": {"cubic_cell_side_angstrom": 10.833, "positions_angstrom": {"O": [[4.435, 9.763, 9.822], [3.791, 3.858, 4.674], [4.076, 8.688, 7.282], [9.379, 1.03, 9.544], [8.862, 5.053, 9.436], [10.595, 9.904, 0.004], [9.122, 9.446, 8.286], [4.365, 1.494, 9.416], [7.193, 5.269, 5.251], [1.71, 3.537, 0.12], [8.854, 9.41, 2.108], [6.771, 7.81, 6.365], [3.069, 2.694, 2.4], [3.494, 6.807, 9.483], [1.443, 8.147, 6.039], [1.574, 2.329, 4.807], [0.902, 4.031, 6.447], [9.493, 3.344, 0.348], [7.35, 9.699, 10.74], [0.971, 8.641, 3.573], [1.391, 0.9, 8.949], [5.587, 3.102, 6.196], [7.947, 0.737, 5.633], [9.024, 7.463, 0.275], [4.928, 0.752, 1.036], [8.973, 6.87, 7.402], [0.593, 6.211, 0.556], [7.297, 3.371, 3.205], [4.677, 0.324, 6.235], [5.391, 8.544, 1.596], [9.167, 4.996, 2.394], [6.83, 1.635, 8.461], [6.604, 10.012, 7.994], [10.423, 0.414, 6.989], [5.135, 5.708, 3.546], [8.078, 1.054, 2.567], [3.148, 2.359, 7.203], [5.21, 1.373, 3.681], [3.323, 6.329, 5.935], [6.434, 3.872, 9.622], [9.413, 9.035, 5.221], [1.966, 5.657, 3.501], [1.249, 5.952, 8.524], [9.631, 3.152, 4.514], [5.138, 3.632, 1.293], [6.057, 7.248, 10.162], [7.296, 1.574, 0.221], [3.689, 5.873, 0.963], [1.983, 1.076, 0.755], [10.387, 1.304, 1.448], [3.817, 4.03, 9.797], [4.068, 8.634, 4.458], [0.51, 3.33, 2.656], [6.965, 5.815, 1.117], [1.707, 8.971, 8.592], [2.718, 0.266, 3.729], [1.966, 0.22, 6.277], [10.121, 5.796, 5.237], [10.568, 0.325, 3.871], [2.518, 8.683, 1.23], [8.695, 3.097, 7.424], [7.818, 7.3, 3.318], [0.132, 3.132, 8.734], [5.024, 5.112, 7.727], [6.477, 9.777, 4.082]], "Y": [[0.365, 8.354, 1.449], [7.486, 7.992, 8.565], [4.493, 10.134, 2.871], [10.209, 5.063, 7.614], [7.693, 2.966, 5.509], [3.294, 10.691, 8.038]], "Zr": [[4.999, 3.092, 8.159], [2.129, 5.401, 10.25], [5.044, 5.126, 5.731], [2.439, 7.478, 4.408], [8.39, 10.331, 3.986], [7.346, 8.015, 1.296], [0.424, 2.065, 10.443], [3.518, 2.336, 0.356], [8.328, 0.39, 7.566], [5.459, 9.308, 5.945], [8.577, 7.113, 5.492], [3.599, 4.616, 2.751], [8.275, 3.024, 9.43], [3.643, 1.753, 5.116], [9.359, 2.905, 2.502], [5.396, 5.327, 10.528], [0.527, 4.301, 4.518], [7.136, 5.431, 3.115], [0.101, 10.073, 8.865], [5.998, 0.249, 9.895], [9.495, 5.526, 0.444], [4.042, 8.19, 0.106], [0.575, 9.966, 5.243], [2.609, 7.321, 7.621], [1.336, 1.416, 2.794], [6.192, 2.017, 2.093], [8.847, 0.113, 0.702], [1.072, 2.091, 7.069]]}}, "run_times": ["melt and quench on the learned potential PET-MAD-S 1.6 (with VASP's single points, to correct its pressure), 6 runs (99 atoms): 3,879 to 8,011 s each on 4 vCPUs (AMD EPYC, Intel Xeon).", "r²SCAN+rVV10 relaxation in VASP, 6 runs (99 atoms): 312 to 1,012 s each on 16 vCPUs (AMD EPYC, Intel Xeon).", "r²SCAN response to a field in VASP, 4 runs (99 atoms): 750 to 2,543 s each on 16 vCPUs (AMD EPYC).", "r²SCAN+rVV10 force constants in VASP, 4 runs (99 atoms): 632 to 868 s each on 16 vCPUs (AMD EPYC).", "r²SCAN+rVV10 elastic constants in VASP, 6 runs (99 atoms): 657 to 1,642 s each on 16 vCPUs (AMD EPYC, Intel Xeon).", "HSE06 levels in VASP, 4 runs (99 atoms): 285 to 394 s each on 16 vCPUs (AMD EPYC, Intel Xeon).", "r²SCAN optical spectrum in VASP, 4 runs (99 atoms): 704 to 2,344 s each on 16 vCPUs (AMD EPYC, Intel Xeon)."]}